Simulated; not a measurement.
{"series": "Knocking W, kicked with any ligands of its own, off bare W(110), along the normal, after a modification (added F)", "what_changes": "the coverage, and with it the site", "about": "These values are gathered from the members' own records, and the series may have further members that aren't given here. A pair of members is compared in the methods that have both. The methods disagree on it if two put it in opposite orders, each by more than any stated margin, and it's otherwise too close to tell if one is within that margin. Signs are counted likewise. A percentage is null where the mean size is within the margin. Agreement between methods doesn't show that they're right.", "quantities": [{"quantity": "the least kick that takes it off, in eV", "methods_and_checks": ["Molecular dynamics in r²SCAN in VASP, on few k-points, with each threshold found to within 3%. Where surfaces are compared, each has one site, chosen for its few bonds to the host, and beside a foreign atom if any is. It needn't be the easiest site. A group's atoms all get the same velocity, and the threshold for a recoil of just one of them could be quite different. A sample was searched again in other functionals. Three thresholds in r²SCAN were checked against electron-beam damage. A threshold's largest part is the energy to free an atom, which was checked by 24 elements' cohesive energies, without zero-point or spin–orbit terms. In r²SCAN those are a mean of 0.36 eV (6%) off, and the differences between elements 0.51 eV (25%), of which 94% have the right sign. The three thresholds meet the marks that were set beforehand, but those differences miss theirs, of 20%, so a comparison between elemental solids is rough."], "members": [{"member": "none: W from atom 48, with 10 bonds to W", "r²SCAN": 10.7}, {"member": "4 in the cell, or 4.7 per nm²: W from atom 48, with 11 bonds to F and W", "note": "It probably has to squeeze past another atom.", "r²SCAN": 11.1}, {"member": "6 in the cell, or 7.1 per nm²: W from atom 53, with 12 bonds to F and W", "note": "WF leaves. It probably has to squeeze past another atom.", "r²SCAN": 11.7}, {"member": "18 in the cell, or 21.2 per nm²: WF₅ from atom 33, with 1 bond to F", "note": "WF₆ leaves. Its own record lists doubts.", "r²SCAN": 0.439}, {"member": "24 in the cell, or 28.3 per nm²: WF₅ from atom 37, with 1 bond to F", "note": "The search was stopped unfinished, for want of computing time. A kick of 0.6402 eV took the W off, as WF₆. The threshold may be much lower."}]}, {"quantity": "the frozen removal energy, in eV", "methods_and_checks": ["In VASP, on few k-points. The energy to take the kicked atoms far away with every atom frozen, theirs and the slab's, as single points on the r²SCAN structure. The slab and the free atoms are each neutral, and each the lowest that a few starting spins led to. The other methods start from r²SCAN's electronic states, and only rVV10 has long-range dispersion. Nothing relaxes, so it's more than a desorption energy. It can't be measured."], "members": [{"member": "none: W from atom 48, with 10 bonds to W", "r²SCAN": 10.13, "r²SCAN+rVV10": 10.52, "PBEsol": 11.37, "RPBE": 9.48}, {"member": "4 in the cell, or 4.7 per nm²: W from atom 48, with 11 bonds to F and W", "r²SCAN": 9.47, "r²SCAN+rVV10": 9.89, "PBEsol": 10.8, "RPBE": 8.73}, {"member": "6 in the cell, or 7.1 per nm²: W from atom 53, with 12 bonds to F and W", "r²SCAN": 9.7, "r²SCAN+rVV10": 10.12, "PBEsol": 11.01, "RPBE": 8.82}, {"member": "18 in the cell, or 21.2 per nm²: WF₅ from atom 33, with 1 bond to F", "note": "Its own record lists doubts.", "r²SCAN": 3.02, "r²SCAN+rVV10": 3.4, "PBEsol": 3.01, "RPBE": 2.3}, {"member": "24 in the cell, or 28.3 per nm²: WF₅ from atom 37, with 1 bond to F", "r²SCAN": 3.31, "r²SCAN+rVV10": 3.73, "PBEsol": 3.22, "RPBE": 2.42}], "agreement": {"margin": 0.1, "all methods": {"on_each_member's_sign": {"agree": 5, "disagree": 0}, "on_each_pair's_order": {"agree": 9, "disagree": 0, "too_close_to_tell": 1}}, "r²SCAN+rVV10 against r²SCAN": {"on_each_member's_sign": {"agree": 5, "disagree": 0}, "on_each_pair's_order": {"agree": 10, "disagree": 0}, "mean_difference": 0.406, "mean_absolute_difference_as_percent_of_the_mean_size": 5.7, "mean_absolute_difference_in_changes_between_members_as_percent_of_their_mean_size": 0.5}, "PBEsol against r²SCAN": {"on_each_member's_sign": {"agree": 5, "disagree": 0}, "on_each_pair's_order": {"agree": 10, "disagree": 0}, "mean_difference": 0.756, "mean_absolute_difference_as_percent_of_the_mean_size": 11.2, "mean_absolute_difference_in_changes_between_members_as_percent_of_their_mean_size": 20.2}, "RPBE against r²SCAN": {"on_each_member's_sign": {"agree": 5, "disagree": 0}, "on_each_pair's_order": {"agree": 9, "disagree": 0, "too_close_to_tell": 1}, "mean_difference": -0.776, "mean_absolute_difference_as_percent_of_the_mean_size": 10.9, "mean_absolute_difference_in_changes_between_members_as_percent_of_their_mean_size": 3.1}}}]}